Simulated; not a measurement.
{"reaction": "Fe(C2H4)(CO)4 → Fe(CO)4 + C2H4", "what": "Loss of C2H4 from tetracarbonyl(ethylene)iron as a neutral molecule, in the gas", "ligands": {"C2H4": "ethylene", "CO": "carbonyl"}, "about": "Each species is calculated as one uncharged molecule in vacuum, in its lowest form found, whatever its form in a real solid, liquid or vapour. Molecules are chosen to fill series, and some have never been made.", "series": ["Loss of L from Fe(CO)4L as a neutral molecule, in the gas"], "method": {"program": "The DFT code, in Gaussian basis sets, with all electrons and scalar relativity (X2C).", "structures": "Shapes, conformers and spins were searched with the learned potential OrbMol-v2. The lowest few of each spin were then relaxed in PBE0-D3(BJ), which also gave the harmonic vibrations. That used x2c-TZVPPall on C and H, and the energies' basis on other atoms.", "energies": "Single points on those structures, each with a search for lower electronic states, in x2c-TZVPPall (quadruple zeta from K on) with added diffuse functions, and with no counterpoise correction. Open shells are unrestricted, and so is a singlet where that lowers it. Each species has the spin that is lowest in ωB97M-V, which is the main method. ωB97M(2) is a double hybrid. Its second-order term can fail badly for a partly filled d shell, above all in the first row.", "CCSD(T)": "On restricted Hartree–Fock orbitals, in x2c-TZVPPall, plus MP2's change on going to x2c-QZVPPall with added diffuse functions. Hf to Hg instead have cc-pwCVTZ-PP and cc-pwCVQZ-PP, with core potentials. The valence is correlated, with any shells just under it, and the rest is frozen. It isn't extrapolated to a complete basis.", "thermal_terms": "An ideal gas at 1 bar, of rigid rotors with PBE0-D3(BJ)'s unscaled harmonic vibrations. The entropy of modes under about 100 cm⁻¹ is damped by Grimme's formula. Only one conformer counts, so entropies and free energies of floppy molecules are rough. All the methods share these terms, and the spin–orbit shift.", "charges_and_bond_orders": "Intrinsic charges and spin populations come from the DFT code's own form of intrinsic atomic orbitals, and bond orders are Wiberg–Mayer indices in similar orbitals.", "spin_orbit_coupling": "Only degenerate radicals' first-order lowering is counted, from their PBE0 orbitals, or for a free atom from the DFT code's built-in PBE atom."}, "check_against_measurements": "On 25 measured binding enthalpies of neutral ligands (mostly CO on transition metals, and amines and ethers on group 13), ωB97M-V is off by a mean of 13 kJ/mol (12%), and misses the marks that were set beforehand. Its changes between like molecules are 52% off, and 23 of the 27 clear ones have the right sign. The other methods' mean errors are PBE0-D3(BJ) 14% (a miss), r²SCAN-D4 17% (a miss), ωB97M(2) 27% (a miss), CCSD(T) 9.9% on 18. CCSD(T)'s leaves out 2 cases with a free Cu atom or opposed spins, withheld by a rule made after this check showed that such values can be far off.", "check_of_the_search": "Of 139 random reactions that were searched again, with 2.5 times the effort and other random starts, 0 of 263 species and 2 of 32 saddles came out over 4 kJ/mol lower. The largest fall in a barrier was 41 kJ/mol (13%). The reaction enthalpies moved by a mean of 0.1 kJ/mol (0.04%). That leaves out 1 whose repeat hadn't ended.", "doubts": ["Some of these results are doubtful; see the notes after them."], "products_less_reactants": {"enthalpy_at_298_K_kJ_per_mol": {"ωB97M-V": 112.8, "PBE0-D3(BJ)": 116.4, "r²SCAN-D4": 135.5, "ωB97M(2)": 220.6, "CCSD(T)": 161.2}, "agreement": "The 5 values agree on its sign. They span 108 kJ/mol, or 96% of ωB97M-V's.", "its_parts_kJ_per_mol": {"ωB97M-V electronic energy": 123.8, "spin–orbit shift": 0.0, "PBE0-D3(BJ) zero-point energy": -16.2, "heating to 298 K": 5.2}, "PBE0-D3(BJ)_entropy_at_298_K_J_per_mol_K": 192, "ωB97M-V_Gibbs_energy_at_1_bar_kJ_per_mol": {"298 K": 56, "500 K": 17, "700 K": -21}, "D3(BJ)_dispersion's_part_of_PBE0's_value_kJ_per_mol": 13.5}, "the_broken_bond_in_PBE0-D3(BJ)": {"ligand": "C2H4", "binds": "by 2 of its 2 possible donor atoms", "distances_Å": {"Fe–C": [2.09, 2.091]}, "sum_of_those_bonds'_orders": 0.81, "ligand's_intrinsic_charge_e": -0.22, "ligand's_Bader_charge_e": -0.15, "electronic_energy_to_part_the_unrelaxed_fragments_kJ_per_mol": 223, "their_relaxation_afterwards_kJ_per_mol": {"the rest": -46, "the ligand": -48}}, "ceilings_on_the_rate": {"method": "A rough ceiling, as no path was searched: the equilibrium constant, times the rate at which the two products would rejoin if every collision of hard spheres 5 Å across did so, and at most kT/h. A barrier to rejoining, a change of spin or the need to line up makes the real rate lower, perhaps by powers of ten. It's the forward rate alone, in the high-pressure limit, so a small molecule at a reactor's pressure can be far slower, and a surface far faster. The rates aren't checked against measurements, and an error of 10 kJ/mol changes one 8-fold at 300 °C. The methods share their entropies, whose error can be tenfold too, and isn't in the spread.", "200 °C": {"log10_of_the_rate_per_s": {"ωB97M-V": 7.5, "PBE0-D3(BJ)": 7.1, "r²SCAN-D4": 5.0, "ωB97M(2)": -4.4, "CCSD(T)": 2.1}, "spread_across_methods_in_powers_of_ten": 11.9, "in_ωB97M-V": {"set_by": "the products' parting", "ΔH_kJ_per_mol": 112, "log10_of_the_prefactor_of_exp(−ΔH/RT)_per_s": 19.9}}, "300 °C": {"log10_of_the_rate_per_s": {"ωB97M-V": 9.6, "PBE0-D3(BJ)": 9.2, "r²SCAN-D4": 7.5, "ωB97M(2)": -0.2, "CCSD(T)": 5.2}, "spread_across_methods_in_powers_of_ten": 9.8, "in_ωB97M-V": {"set_by": "the products' parting", "ΔH_kJ_per_mol": 111, "log10_of_the_prefactor_of_exp(−ΔH/RT)_per_s": 19.7}}, "400 °C": {"log10_of_the_rate_per_s": {"ωB97M-V": 11.1, "PBE0-D3(BJ)": 10.8, "r²SCAN-D4": 9.3, "ωB97M(2)": 2.7, "CCSD(T)": 7.3}, "spread_across_methods_in_powers_of_ten": 8.4, "in_ωB97M-V": {"set_by": "the products' parting", "ΔH_kJ_per_mol": 110, "log10_of_the_prefactor_of_exp(−ΔH/RT)_per_s": 19.6}}}, "species": [{"species": "Fe(C2H4)(CO)4", "name": "tetracarbonyl(ethylene)iron", "formula": "C6H4FeO4", "spin": "singlet", "spins_tried": ["singlet", "triplet"], "starts_relaxed": {"by the learned potential": 29, "by DFT, until clearly higher": 2}, "in_PBE0-D3(BJ)": {"bonds_to_the_centre": [{"ligand": "C2H4", "count": 1, "binds": "by 2 of its 2 possible donor atoms", "distances_Å": {"Fe–C": [2.09, 2.091]}, "sum_of_those_bonds'_orders": 0.81, "ligand's_intrinsic_charge_e": -0.22}, {"ligand": "CO", "count": 2, "distances_Å": {"Fe–C": 1.773}, "bond_order": 0.8, "relaxed_force_constant_N_per_m": 311, "ligand's_intrinsic_charge_e": -0.11}, {"ligand": "CO", "count": 2, "distances_Å": {"Fe–C": 1.793}, "bond_order": 0.76, "relaxed_force_constant_N_per_m": 275, "ligand's_intrinsic_charge_e": -0.06}], "angles_degrees": {"C–Fe–C": [91, 112, 175], "C–Fe–C2H4": [88, 124]}, "centre's_charge_e": {"intrinsic": 0.57, "Bader": 0.74}, "dipole_moment_D": 1.43, "highest_filled_level_eV": -6.96, "orbital_gap_eV": 5.92, "zero_point_energy_kJ_per_mol": 235.8, "entropy_at_298_K_J_per_mol_K": 441, "strongest_harmonic_infrared_bands_[cm⁻¹,km/mol]": [[678, 131], [688, 140], [2099, 1182], [2121, 1832], [2188, 194]], "atoms_Å": "Fe 0.000 0.000 0.000; C -0.613 0.782 1.839; C -1.176 -0.493 1.657; H -1.222 1.669 1.715; H 0.222 0.917 2.515; H -0.777 -1.346 2.192; H -2.221 -0.594 1.393; C -0.142 -1.408 -1.067; O -0.231 -2.313 -1.755; C 1.038 1.264 -0.685; O 1.705 2.074 -1.129; C 1.391 -0.737 0.859; O 2.257 -1.201 1.428; C -1.461 0.747 -0.722; O -2.398 1.222 -1.153"}}, {"species": "Fe(CO)4", "name": "tetracarbonyliron", "formula": "C4FeO4", "spin": "triplet", "⟨S²⟩_in_ωB97M-V": 2.028, "spins_tried": ["singlet", "triplet"], "electronic_energies_of_other_low_spins_over_this_one_kJ_per_mol": {"singlet": {"ωB97M-V": 43.4, "PBE0-D3(BJ)": 39.7, "r²SCAN-D4": 29.1, "ωB97M(2)": -34.8}}, "starts_relaxed": {"by the learned potential": 34, "by DFT, until clearly higher": 4}, "in_PBE0-D3(BJ)": {"bonds_to_the_centre": [{"ligand": "CO", "count": 2, "distances_Å": {"Fe–C": 1.818}, "bond_order": 0.77, "relaxed_force_constant_N_per_m": 229, "ligand's_intrinsic_charge_e": -0.17}, {"ligand": "CO", "count": 2, "distances_Å": {"Fe–C": 1.844}, "bond_order": 0.74, "relaxed_force_constant_N_per_m": 212, "ligand's_intrinsic_charge_e": -0.13}], "angles_degrees": {"C–Fe–C": [97, 99, 151]}, "centre's_charge_e": {"intrinsic": 0.59, "Bader": 0.76}, "centre's_intrinsic_spin_population": 1.63, "dipole_moment_D": 1.11, "highest_filled_level_eV": -6.86, "orbital_gap_eV": 3.75, "zero_point_energy_kJ_per_mol": 85.5, "entropy_at_298_K_J_per_mol_K": 413, "strongest_harmonic_infrared_bands_[cm⁻¹,km/mol]": [[439, 44], [526, 64], [559, 83], [2094, 1078], [2106, 2734]], "atoms_Å": "Fe 0.000 0.000 0.000; C 0.174 -1.719 -0.566; O 0.274 -2.796 -0.920; C -1.809 0.006 0.181; O -2.941 0.002 0.293; C 0.143 0.866 -1.621; O 0.186 1.359 -2.643; C 0.480 -0.215 1.768; O 0.734 -0.396 2.859"}}, {"species": "C2H4", "name": "ethylene", "formula": "C2H4", "smiles": "C=C", "spin": "singlet"}], "notes_on_the_results": {"doubts": ["ωB97M-V's reaction energy is 48 kJ/mol below CCSD(T)'s 172 (both electronic), so the main value is unsure.", "The reaction energy by ωB97M(2) lies 85 kJ/mol outside the range of ωB97M-V, PBE0-D3(BJ) and r²SCAN-D4. Either side may be wrong, as where one determinant describes a species badly.", "The methods disagree on the spin of Fe(CO)4: the singlet is lower in ωB97M(2). Every value is for the triplet.", "CCSD(T) is unsure for Fe(C2H4)(CO)4, whose T1 diagnostic is 0.043.", "CCSD(T) is unsure for Fe(CO)4, whose T1 diagnostic is 0.046."]}, "run_times": ["search over shapes, conformers and spins, with the learned potential OrbMol-v2, 3 runs (6 to 15 atoms): 14 to 130 s each on 4 vCPUs (AMD EPYC).", "PBE0-D3(BJ) relaxations and vibrations, in the DFT code (15 atoms): 555 s on 8 vCPUs (AMD EPYC).", "single points in four functionals, with PBE0's charges and bond orders, in the DFT code (15 atoms): 177 s on 8 vCPUs (AMD EPYC).", "PBE0-D3(BJ) relaxations and vibrations, in the DFT code, 2 runs (6 to 9 atoms): 10 to 2,330 s each on 4 vCPUs (AMD EPYC).", "single points in four functionals, with PBE0's charges and bond orders, in the DFT code, 3 runs (6 to 9 atoms): 17 to 347 s each on 4 vCPUs (AMD EPYC).", "CCSD(T) in a triple-zeta basis, and MP2 in a quadruple-zeta one, in the DFT code, 2 runs (9 to 15 atoms): 1,079 to 1,869 s each on 16 vCPUs (AMD EPYC).", "CCSD(T) in a triple-zeta basis, and MP2 in a quadruple-zeta one, in the DFT code (6 atoms): 5 s on 4 vCPUs (AMD EPYC).", "PBE0-D3(BJ) single points of the two unrelaxed fragments, in the DFT code (9 atoms): 16 s on 4 vCPUs (AMD EPYC)."]}